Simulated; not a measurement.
{"material": "amorphous Hf₇₁Ti₂₉ oxide", "nominal_atomic_percent": {"Hf": 23.67, "O": 66.67, "Ti": 9.67}, "how_its_cells_were_made": "The learned potential PET-MAD-S 1.6 cooled 6 melts of about 102 atoms (starting temperature 4100 to 4400 K) at 90 to 97 K/ps, with its pressure corrected to DFT's, to 45% of their starting temperature, and then to 300 K in a few ps. VASP, in r²SCAN+rVV10 without spin, then relaxed each glass's atoms and volume at 0 K. Springs kept the hot anions from pairing. So fast a quench leaves more disorder than a real glass has, and the composition may really crystallise or unmix.", "cell": "Number 3 of 6. One cell's values scatter about the glass's.", "atoms_in_the_cell": {"Hf": 24, "O": 66, "Ti": 9}, "structure": {"method": "A learned potential's quench, last relaxed in r²SCAN+rVV10 by our DFT code.", "cubic_cell_side_angstrom": 10.632, "positions_angstrom": {"Hf": [[4.59, 4.24, 9.0], [4.46, 9.97, 8.47], [0.62, 9.57, 3.35], [6.38, 9.47, 5.83], [9.48, 8.8, 7.11], [7.32, 2.6, 9.81], [4.28, 1.64, 0.36], [6.93, 3.95, 4.06], [1.06, 6.9, 5.25], [4.77, 7.44, 10.57], [9.53, 5.19, 9.8], [5.3, 2.28, 6.42], [9.18, 6.27, 2.81], [3.69, 6.97, 7.04], [1.45, 0.26, 6.25], [2.34, 6.64, 2.08], [9.42, 4.71, 6.36], [1.56, 3.36, 0.73], [1.74, 6.75, 9.44], [10.08, 8.38, 0.16], [8.65, 1.27, 4.97], [1.95, 4.05, 6.92], [7.42, 10.16, 10.03], [10.17, 1.92, 8.26]], "O": [[8.32, 0.99, 8.95], [5.65, 5.74, 9.93], [9.82, 6.84, 6.04], [9.21, 2.66, 6.63], [7.05, 2.44, 5.52], [3.89, 8.32, 1.63], [7.67, 2.22, 3.2], [6.05, 6.84, 1.46], [8.33, 5.48, 8.08], [0.53, 5.9, 3.25], [6.19, 3.19, 8.21], [2.46, 3.13, 4.2], [1.22, 7.52, 0.68], [4.3, 1.31, 4.93], [7.5, 7.97, 6.78], [5.24, 5.73, 7.43], [2.89, 10.36, 7.32], [9.9, 8.2, 2.58], [2.86, 5.35, 8.32], [7.39, 5.3, 5.67], [0.7, 10.1, 1.43], [3.21, 3.09, 10.06], [5.6, 0.82, 9.59], [1.87, 7.98, 3.66], [8.36, 10.2, 6.17], [7.05, 10.57, 4.12], [0.86, 4.96, 10.38], [7.68, 7.65, 3.54], [3.76, 3.18, 7.34], [9.27, 3.18, 9.55], [0.67, 4.7, 5.48], [6.36, 9.56, 2.04], [7.24, 1.2, 0.79], [3.47, 7.96, 8.98], [10.38, 7.01, 9.13], [0.05, 3.35, 2.03], [7.58, 5.1, 2.49], [9.26, 6.47, 0.8], [9.43, 10.44, 3.61], [2.54, 1.68, 1.58], [2.92, 5.74, 5.53], [0.8, 1.74, 10.01], [1.95, 0.29, 4.17], [9.18, 4.39, 4.25], [8.78, 8.97, 9.06], [7.75, 4.46, 0.08], [0.81, 9.42, 9.58], [5.35, 4.14, 2.62], [4.11, 6.39, 3.29], [5.54, 3.32, 0.14], [2.58, 4.57, 2.18], [5.67, 0.32, 7.02], [5.18, 8.66, 4.44], [1.3, 2.13, 7.02], [3.24, 6.15, 0.22], [5.9, 8.87, 9.61], [0.41, 9.09, 5.5], [4.84, 1.35, 2.35], [5.07, 3.98, 5.05], [8.56, 9.5, 0.94], [10.49, 0.02, 7.45], [10.5, 2.02, 4.48], [4.93, 8.51, 6.98], [0.19, 4.39, 7.92], [1.69, 7.34, 7.16], [3.31, 0.0, 10.16]], "Ti": [[3.17, 1.54, 3.57], [5.3, 8.03, 2.79], [1.48, 0.1, 10.55], [6.3, 4.98, 1.07], [6.58, 0.88, 2.5], [3.88, 4.64, 3.75], [6.97, 6.23, 7.14], [0.32, 3.6, 3.78], [8.19, 9.22, 2.83]]}}, "density": {"method": "The volume that VASP's r²SCAN+rVV10 gave after the learned potential's quench.", "known_error": "It was 4% from the measured density (root mean square) in 45 oxide glasses and dense films.", "g_per_cm3": 7.97}, "thermal_conductivity": {"method": "Calculated by the harmonic theory of Allen and Feldman, in r²SCAN+rVV10 without spin, by our plane-wave PAW DFT code. That relaxed the cell's atoms again at its volume, to 0.003 eV/Å, and found its force constants by perturbation theory, at 500 eV and Γ. They were interpolated to 4×4×4 wavevectors, with the long-ranged forces of the Born charges. A mode's diffusivity sums its couplings to the others by the heat flux, and we gave that sum's delta function a Gaussian's standard deviation of 1.2 meV, which is four spacings of the lower half of the modes. The modes have Bose–Einstein statistics, and the structure is frozen at every temperature. Anharmonicity, the long free paths of sound waves, any electrons' heat and a film's interfaces are left out.", "known_error": "It usually reads low, and it failed its check on films. For about 55 bulk oxide glasses at room temperature, it gave a median 0.8 of the measured value, and 0.65 to 1.1 for eight in ten. About a quarter of those were measured as diffusivities, which we multiplied by our own heat capacities. For 19 oxide and nitride films the median was 0.8 too, but that range was 0.5 to 1.6, and it predicted the changes between one laboratory's films no better than assuming none. In–Zn and In–Ga–Zn oxides read 0.45 to 0.75, and no oxide of Hf or Zr could be checked. Other temperatures are nearly unchecked, and the cold values can be much lower still, as Si₃N₄'s was at 100 K.", "at_300_k_w_per_m_k": 0.882, "along_x_y_and_z_at_300_k_w_per_m_k": [0.914, 0.843, 0.89], "by_temperature_w_per_m_k": {"100 K": 0.414, "150 K": 0.582, "200 K": 0.714, "250 K": 0.811, "300 K": 0.882, "400 K": 0.973, "500 K": 1.02, "600 K": 1.05}}, "dielectric_response": {"method": "Perturbation theory in r²SCAN+rVV10 by our DFT code, on a shifted 2×2×2 mesh, with the ions' part from the harmonic modes at Γ. One soft mode can dominate that part in a cell.", "known_error": "These weren't themselves checked against measurements. In 356 oxide cells both constants were a median 2% above those of a method in VASP, whose static constant erred by about 25% against measured oxides. That one was 1.6 to 1.8 times too high for five of nine films with much La or Zr, and only 0.4 to 0.6 of the four highest measured constants, those of Nb₂O₅, SrTa₂O₆, LaLuO₃ and a bismuth borate.", "electronic_dielectric_constant": 4.59, "static_dielectric_constant": 19.8, "mean_born_charges_e": {"Hf": 5.12, "O": -2.48, "Ti": 4.57}}, "run_times": ["r²SCAN+rVV10 relaxation, perturbation theory with a field and Allen–Feldman sums in our DFT code (99 atoms): 1,155 s on 16 vCPUs (AMD EPYC)."]}